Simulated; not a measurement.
{"formula": "BiS2", "space_group": "P2_1", "property": "Bader charges", "method": {"name": "r²SCAN+rVV10, with Bader's analysis of the density", "program": "our DFT code", "known_error": "In our tests on over 100 crystals, our DFT code's and VASP's mean charges of an element differed by 0.01 e in the median, and by about 0.3 e at most, in perchlorates, where our DFT code's match a calculation with all the electrons."}, "notes": ["Sites are numbered by element in the order of the structure's list, and are given only where an element's atoms differ by 0.05 e or more.", "A Bader charge is not an oxidation state: in a salt it's usually smaller, and in an alloy it also counts how the atoms share the space.", "Our own script averages the atoms' charges, and gives any maximum of the density on a bond between two like atoms of a non-metal or metalloid to those atoms.", "The values leave out spin–orbit coupling.", "The remaining notes are on the crystal's structure and ground state.", "Without spin–orbit coupling, the gap in r²SCAN+rVV10 of a compound of Pb, Bi or Po can be far wider than the real one, as it is in PbTe and Bi₂Te₃.", "With spin–orbit coupling a gap in r²SCAN+rVV10 is usually too narrow, so it needn't be nearer the real one than the gap without."], "caution": "The crystal's structure or ground state is in some doubt; see the notes after the results.", "values": {"mean_charges_e": {"Bi": 1.35, "S": -0.67}, "charges_of_unlike_sites_e": {"S1": -0.86, "S2": -0.91, "S3": -0.46, "S4": -0.46}, "mean_basin_volumes_Å3": {"Bi": 22.0, "S": 25.0}}, "structure": {"cell": {"a": 4.028, "b": 10.156, "c": 7.313, "beta": 106.03}, "sites": [["Bi", "2a", 0.0583, 0, 0.1192], ["Bi", "2a", 0.2796, 0.7647, 0.5584], ["S", "2a", 0.0838, 0.2538, 0.1693], ["S", "2a", 0.2958, 0.509, 0.591], ["S", "2a", 0.37, 0.2277, 0.7403], ["S", "2a", 0.4186, 0.0368, 0.8396]], "relaxed_in": "r²SCAN+rVV10", "starting_structure": "a guess, made by putting other elements into another crystal's structure, and relaxing or resizing it with learned potentials"}, "ground_state": {"method": "r²SCAN+rVV10", "program": "our DFT code", "energy_above_hull_meV_per_atom": 22, "magnetic_order": "none"}, "notes_on_the_results": {"notes": ["The remaining notes are on the crystal's structure and ground state.", "The crystal's structure is within 0.1 Å of space group Cmc2_1.", "Another structure of this formula, one from the Materials Project in space group C2/m, lies 11 meV per atom below the crystal."]}, "run_times": {"this_property": ["Our DFT code, r²SCAN+rVV10 single point with Bader charges (12 atoms, 150 k-points): 15 s on 16 vCPUs (AMD EPYC)."]}}